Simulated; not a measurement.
{"conductor": "W (bcc)", "boundary": "Σ27 (552)[1-10] symmetric tilt boundary", "disorientation_deg": 31.6, "series": ["The resistance of grain boundaries in W (bcc): symmetric tilt about [1-10]", "The resistance of the Σ27 (552)[1-10] symmetric tilt boundary in cubic conductors"], "method": "Landauer transmission at zero bias between two semi-infinite perfect crystals, from plane-wave PAW DFT in our DFT code, in r²SCAN, PBEsol, LAK (the meta-GGA of Lebeda, Aschebrock and Kümmel) and PBEsol+SOC (with spin–orbit coupling), all on one structure. The junction's potential comes from a slab of 227 atoms, with about 15 Å or more of each crystal, k-points that span 38 Å or more, a Gaussian smearing of 0.1 eV and no search for lower electronic states. Each crystal's potential comes from a bulk run of its own. The plane waves fade out smoothly around 330 eV in r²SCAN, 330 eV in PBEsol, 570 eV in LAK and 330 eV in PBEsol+SOC. The conductance per area, G, is averaged over the electrons' energies at 300 K, with the atoms at rest, and is summed over 231 inequivalent k-points in r²SCAN, which the program refined. With G₁ and G₂ the perfect crystals' ballistic conductances, the specific resistance is 1/G − (1/G₁ + 1/G₂)/2, a formula that takes the arriving electrons' directions to be randomised. 1 fΩ m² is 10⁻¹⁵ Ω m². In r²SCAN, PBEsol, LAK and PBEsol+SOC we left out the program's second self-consistent run, at 300 K and on refined k-points.", "structure_found_by": "The clean boundary is flat, ordered and at 0 K. 1,926 trials on interatomic potentials, ranked by the learned potential PET-MAD, proposed its forms. r²SCAN relaxed the best in a periodic bicrystal, whose boundaries are about 13 Å apart, and this is the lowest that ended soundly, or the simplest that ties with it. It was then set between two perfect crystals at r²SCAN's lattice, which were held at the offset of that bicrystal's grains, and r²SCAN relaxed the 19 Å between them again, in a slab with about 7 Å or more of each.", "tests": "On 15 ordered grain boundaries in 11 conductors, 25 Å of each crystal in the slab changed the resistance by at most 0.5%. Relaxing a region about 10 Å thicker around each of those boundaries changed its resistance by at most 2%. As a second code, SIESTA with TBtrans repeated 200 of our smaller ordered boundaries in PBEsol, on the same structures and by the same formula. Of those, 95 had a guest, and 183 were drawn at random. It gave no result on 2 more. Our DFT code's whole resistance differed from SIESTA's by a median 1.3%, and by at most 20%.", "lab_check": "This method missed its lab check. As a share of what measured polycrystals show for each boundary crossed, which is itself uncertain by up to twofold, the median resistance of clean coincidence boundaries was about 90% in Al, 20% in Cu and 20% in Ni. Against less certain measurements it was about 50% in Au and 80% in Mo. Aluminium's coherent twin resisted 9 times as much as in its one measurement, in each of two programs. Earlier studies by this method missed too, as real boundaries in bulk metals resisted more than the calculated ones.", "results": {"r²SCAN": {"specific_resistance_fOhm_m2": 1.77, "conductance_per_fOhm_m2": 0.3352, "perfect_crystal's_ballistic_conductance_per_fOhm_m2": 0.825, "percent_of_channels_reflected": 59.4, "program's_estimate_of_the_k_sum's_error_in_the_conductance_percent": 0.9}, "PBEsol": {"specific_resistance_fOhm_m2": 1.57, "conductance_per_fOhm_m2": 0.3745, "perfect_crystal's_ballistic_conductance_per_fOhm_m2": 0.911, "percent_of_channels_reflected": 58.9, "program's_estimate_of_the_k_sum's_error_in_the_conductance_percent": 0.9}, "LAK": {"specific_resistance_fOhm_m2": 2.24, "conductance_per_fOhm_m2": 0.2752, "perfect_crystal's_ballistic_conductance_per_fOhm_m2": 0.719, "percent_of_channels_reflected": 61.7, "program's_estimate_of_the_k_sum's_error_in_the_conductance_percent": 0.9}, "PBEsol+SOC": {"specific_resistance_fOhm_m2": 1.79, "conductance_per_fOhm_m2": 0.3242, "perfect_crystal's_ballistic_conductance_per_fOhm_m2": 0.774, "percent_of_channels_reflected": 58.1, "program's_estimate_of_the_k_sum's_error_in_the_conductance_percent": 0.9}}, "range_across_methods_as_percent_of_their_mean": 36.4, "resistivity_that_one_such_boundary_across_a_line_every_10_nm_would_add_uOhm_cm": {"r²SCAN": 17.7, "PBEsol": 15.7, "LAK": 22.4, "PBEsol+SOC": 17.9}, "copper_calculated_likewise": {"boundary": "Σ5 (210)[001] symmetric tilt boundary", "specific_resistance_fOhm_m2": {"r²SCAN": 0.142, "PBEsol": 0.14, "LAK": 0.146}, "this_boundary's_over_that": {"r²SCAN": 12, "PBEsol": 11, "LAK": 15}}, "the_boundary": {"about": "In r²SCAN, for the clean boundary in the periodic bicrystal. A bond joins atoms within 3.83 Å. An atom is disturbed if its neighbours lie, as a root mean square, over a tenth of the shortest bond from their places in either grain.", "lattice_constants_A": [3.169, 3.169, 3.169], "energy_J_m2": 2.88, "excess_volume_A3_per_A2": 0.25, "repeat's_area_A2": 73.8, "the_boundary's_plane_is": "no mirror or glide plane", "disturbed_atoms_per_nm2": 35.2, "net_bonds_missing_per_nm2": 6.8, "shortest_distances_A": {"bicrystal": {"W–W": 2.46}, "bulk": {"W–W": 2.74}}}, "its_electrons": {"method": "r²SCAN", "percent_reflected_at_0.15_eV_below_the_Fermi_level_at_it_and_0.15_eV_above": [56, 59, 63], "least_and_most_Bader_charge_e": {"between_the_crystals": {"W": [-0.16, 0.18]}, "in_the_lower_crystal": {"W": 0.01}}}, "structure": {"repeat_in_the_plane_A": [[8.9633, 0.0, 0.0], [4.4816, 8.2333, 0.0]], "lower_crystal": {"fills_the_heights_below_A": 3.43, "vectors_A": [[-4.4816, 0.0, 0.0], [0.0, -8.2333, 0.0], [2.2408, -1.5247, 0.4312]], "atoms_A": [["W", 6.722, 7.502, 6.665]]}, "atoms_between_A": [["W", 8.963, 1.709, 3.65], ["W", 4.482, 1.706, 3.647], ["W", 2.24, 0.186, 4.078], ["W", 6.723, 0.186, 4.078], ["W", 8.963, 6.895, 4.512], ["W", 4.482, 6.899, 4.507], ["W", 11.203, 5.372, 4.942], ["W", 6.724, 5.372, 4.942], ["W", 4.482, 3.855, 5.367], ["W", 8.963, 3.851, 5.369], ["W", 6.72, 2.324, 5.805], ["W", 2.244, 2.324, 5.805], ["W", 8.963, 0.799, 6.23], ["W", 4.482, 0.799, 6.225], ["W", 6.721, 7.504, 6.664], ["W", 11.206, 7.504, 6.664], ["W", 4.482, 5.984, 7.097], ["W", 8.963, 5.981, 7.107], ["W", 11.199, 4.452, 7.536], ["W", 6.727, 4.452, 7.536], ["W", 4.482, 2.934, 7.948], ["W", 8.963, 2.933, 7.947], ["W", 2.24, 1.412, 8.373], ["W", 6.723, 1.412, 8.373], ["W", 8.963, 8.097, 8.806], ["W", 4.482, 8.099, 8.83], ["W", 11.206, 6.587, 9.258], ["W", 6.72, 6.587, 9.258], ["W", 4.482, 5.114, 9.635], ["W", 8.963, 5.081, 9.69], ["W", 6.735, 3.521, 10.179], ["W", 2.229, 3.521, 10.179], ["W", 4.482, 1.993, 10.45], ["W", 8.963, 1.974, 10.483], ["W", 6.654, 0.413, 10.929], ["W", 2.309, 0.413, 10.929], ["W", 8.963, 7.223, 11.586], ["W", 4.482, 7.366, 11.679], ["W", 11.205, 5.782, 11.808], ["W", 6.722, 5.782, 11.808], ["W", 4.482, 4.124, 12.073], ["W", 8.963, 4.021, 12.186], ["W", 7.622, 1.703, 12.913], ["W", 1.342, 1.703, 12.913], ["W", 4.482, 1.824, 13.11], ["W", 2.345, 4.019, 13.709], ["W", 6.618, 4.019, 13.709], ["W", 8.963, 5.76, 14.044], ["W", 4.482, 5.778, 14.075], ["W", 11.229, 7.242, 14.261], ["W", 6.697, 7.242, 14.261], ["W", 8.963, 0.398, 14.907], ["W", 4.482, 0.313, 15.052], ["W", 6.671, 1.933, 15.387], ["W", 2.292, 1.933, 15.387], ["W", 8.963, 3.46, 15.607], ["W", 4.482, 3.476, 15.73], ["W", 6.723, 5.033, 16.189], ["W", 11.204, 5.033, 16.189], ["W", 4.482, 6.535, 16.62], ["W", 8.963, 6.506, 16.629], ["W", 6.708, 8.035, 17.059], ["W", 11.218, 8.035, 17.059], ["W", 8.963, 1.358, 17.473], ["W", 4.482, 1.345, 17.528], ["W", 6.722, 2.877, 17.908], ["W", 2.241, 2.877, 17.908], ["W", 8.963, 4.379, 18.318], ["W", 4.482, 4.401, 18.338], ["W", 6.726, 5.919, 18.766], ["W", 11.201, 5.919, 18.766], ["W", 8.963, 7.436, 19.21], ["W", 4.482, 7.448, 19.212], ["W", 6.726, 0.739, 19.643], ["W", 2.237, 0.739, 19.643], ["W", 4.482, 2.267, 20.072], ["W", 8.963, 2.266, 20.058], ["W", 2.24, 3.792, 20.501], ["W", 6.723, 3.792, 20.501], ["W", 8.963, 5.309, 20.927], ["W", 4.482, 5.312, 20.927], ["W", 6.723, 6.836, 21.359], ["W", 11.203, 6.836, 21.359], ["W", 8.963, 0.125, 21.792], ["W", 4.482, 0.125, 21.792], ["W", 6.723, 1.646, 22.221], ["W", 2.24, 1.646, 22.221]], "upper_crystal": {"fills_the_heights_above_A": 22.439, "vectors_A": [[4.4816, 0.0, 0.0], [0.0, 8.2333, 0.0], [-2.2408, 1.5247, 0.4312]], "atoms_A": [["W", 6.722, 0.731, 19.636]]}}, "run_times": ["r²SCAN relaxation between two leads, in our DFT code (151 atoms): 20 s on one H100.", "r²SCAN transmission in our DFT code (227 atoms): 182 s on one H100.", "PBEsol transmission in our DFT code (227 atoms): 207 s on one H100.", "LAK transmission in our DFT code (227 atoms): 312 s on one H100.", "PBEsol+SOC transmission in our DFT code (227 atoms): 2,009 s on one H100."]}